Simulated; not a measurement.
{"molecule": "In(iPr)3", "what": "The cross section and rate for the ionisation of triisopropylindium by electrons, with its polarisability, in the gas", "formula": "C9H21In", "ligands": {"iPr": "isopropyl"}, "about": "Each species is calculated as one molecule in vacuum, in its lowest form found. Molecules are chosen to fill series, and some have never been made.", "series": ["The ions of M(iPr)3, in the gas", "The ions of InX3, in the gas", "The ions of InH₃₋ₙ(iPr)ₙ, in the gas", "The ions of InMe₃₋ₙ(iPr)ₙ, in the gas"], "method": {"structure": "The lowest form found of the neutral, a singlet, from starts that the learned potential OrbMol-v2 proposed. It was relaxed in ωB97X-D3(BJ), in PySCF.", "cross_section": "The binary-encounter-Bethe (BEB) model of Kim and Rudd (Phys. Rev. A 50, 3954), a formula with no fitted constant, on the binding and kinetic energies of Hartree–Fock orbitals from PySCF 2.15.1. Those are in def2-TZVP. The level with the largest share (100%) of the orbital that ωB97X-D3(BJ)'s ion lacks is moved to ωB97M-V's vertical ionisation energy, as is any that lies above that, and the others keep Hartree–Fock's energies, which are often too deep. The rates depend strongly on those levels, so they're rougher than the peak. It's the total over all the ions that a collision gives, but leaves out excitation followed by autoionisation. Orbitals of like energies are listed together. Atoms beyond Ne have that basis uncontracted, and SBKJC core potentials, after Huo and Kim (Chem. Phys. Lett. 319, 576). Ionisation from those cores is left out.", "on_G₀W₀'s_levels": "The same sum, on ωB97X-D3(BJ)'s orbitals in that basis, with their binding energies from PySCF's G₀W₀ (density-fitted, by analytic continuation), and with no level moved. Each estimates a band of the photoelectron spectrum, without spin–orbit coupling, though beyond about 20 eV a real band often breaks up into satellites. Levels that DFT puts deeper than 40 eV only keep DFT's energies, and are marked so. A level's make-up is Löwdin's, in the free atoms' orbitals.", "dipole_and_polarisability": "ωB97M-V without its VV10 term, in PySCF, with all electrons in x2c-TZVPPall and diffuse functions. The polarisability is the electronic part alone, from the dipole in small static fields."}, "checks_against_measurements": ["On 13 measured peak cross sections of main-group molecules (etchants, CO2 and halides of Si, Ga, Ge and Sn), BEB on Hartree–Fock's levels is off by a mean of 1.54 Å² (20.6%), and it misses the limits that were set beforehand (20% in values, 50% in their differences, and 85% of those with the right sign). Its mean signed error is -9.8%, and its largest is 3.71 Å². Its differences between related molecules are 38% off, and 10 of the 11 that are clearly not zero have the right sign. On those 13, BEB on G₀W₀'s levels is off by 22.7%, and misses the limits too. On 7 more (alcohols, oxides of nitrogen and C2H2), which are too few to judge, the two are off by 12.5% and 20.6%, or 16.1% and 19.5% with a rough value for SiMe4.", "The rates, and the cross sections away from the peak, aren't checked.", "On 240 measured photoelectron bands up to 20 eV, of 50 small closed-shell molecules with no metal (matched in order), G₀W₀ is off by a mean of 0.24 eV (1.6%) and at most 1.0 eV, which passes the limit of 3% that was set beforehand. On 58 measured first bands of closed shells, many with heavy atoms, G₀W₀ is off by a mean of 0.15 eV (1.3%) and at most 0.5 eV, which passes the limit of 3% that was set beforehand. Radicals' aren't checked.", "On 16 measured polarisabilities (of hydrides, halides, three metallocenes and OsO4), ωB97M-V is off by a mean of 0.31 Å³ (3.6%), which passes the limit of 6% that was set beforehand, as do its trends. It had no case like this one, so this counts as unchecked."], "vertical_ionisation_energy_eV": {"ωB97M-V": 7.86, "PBE0-D3(BJ)": 7.55, "r²SCAN-D4": 7.36, "B2GP-PLYP-D3(BJ)": 7.73}, "Hartree–Fock_orbitals_[binding_eV,kinetic_eV,electrons]": [[8.6, 34.3, 4, "moved to the ionisation energy"], [11.8, 27.6, 2], [12.7, 31.9, 12], [14.3, 26.8, 6], [14.8, 27.8, 6], [15.7, 24.9, 4], [16.3, 24.7, 6], [16.6, 22.3, 2], [20.8, 34.8, 6], [25.0, 36.1, 6], [26.8, 108.2, 6], [27.0, 120.8, 4], [28.4, 44.6, 6], [96.4, 89.6, 6], [143.7, 59.7, 2], [305.1, 436.0, 18]], "BEB_cross_section_Å²": {"8 eV": 0.062, "10 eV": 0.983, "12 eV": 1.85, "15 eV": 4.31, "20 eV": 10.6, "30 eV": 19.9, "50 eV": 27.7, "70 eV": 29.3, "100 eV": 28.5, "200 eV": 22.6, "500 eV": 13.3, "1000 eV": 8.1}, "its_peak": {"eV": 74, "Å²": 29.3}, "BEB_rate_coefficient_for_Maxwellian_electrons_m³_per_s": {"kT = 2 eV": {"value": 1.2e-15, "with_the_methods'_highest_and_lowest_ionisation_energies": [1.2e-15, 1.5e-15]}, "kT = 3 eV": {"value": 7.2e-15, "with_the_methods'_highest_and_lowest_ionisation_energies": [7.2e-15, 8.6e-15]}, "kT = 5 eV": {"value": 4.1e-14, "with_the_methods'_highest_and_lowest_ionisation_energies": [4.1e-14, 4.5e-14]}, "kT = 10 eV": {"value": 2e-13, "with_the_methods'_highest_and_lowest_ionisation_energies": [2e-13, 2.1e-13]}}, "on_G₀W₀'s_levels": {"G₀W₀_levels_[binding_eV,kinetic_eV,electrons,make-up]": [[8.1, 35.4, 4, "66% C 2p"], [11.3, 28.2, 2, "45% C 2p, 32% H 1s"], [11.9, 32.6, 12, "66% C 2p, 30% H 1s"], [13.5, 27.4, 6, "59% C 2p, 38% H 1s"], [13.8, 28.7, 6, "69% C 2p, 28% H 1s"], [14.6, 25.5, 4, "66% C 2p, 29% H 1s"], [15.1, 25.4, 6, "67% C 2p, 27% H 1s"], [15.4, 22.4, 2, "67% C 2p, 20% H 1s"], [18.5, 36.6, 4, "32% H 1s, 32% C 2s"], [18.7, 35.0, 2, "32% C 2s, 30% H 1s"], [22.0, 36.1, 2, "48% C 2s, 34% H 1s"], [22.0, 40.3, 4, "46% C 2s, 33% H 1s"], [23.2, 113.0, 8, "91% In 4d"], [23.5, 112.6, 2, "90% In 4d"], [24.4, 40.9, 6, "58% C 2s, 21% H 1s"], [84.3, 89.9, 6, "100% In 4p", "DFT's"], [127.4, 60.5, 2, "98% In 4s", "DFT's"], [279.2, 435.5, 18, "99% C 1s", "DFT's"]], "BEB_cross_section_Å²": {"10 eV": 0.786, "12 eV": 1.7, "15 eV": 5.15, "20 eV": 12.5, "30 eV": 22.9, "50 eV": 31.1, "70 eV": 32.6, "100 eV": 31.5, "200 eV": 24.8, "500 eV": 14.6, "1000 eV": 8.84}, "its_peak": {"eV": 71, "Å²": 32.7}, "BEB_rate_coefficient_for_Maxwellian_electrons_m³_per_s": {"kT = 2 eV": 1.1e-15, "kT = 3 eV": 7.8e-15, "kT = 5 eV": 4.7e-14, "kT = 10 eV": 2.3e-13}, "agreement": "Its first level, at 8.10 eV, is 2% above ωB97M-V's vertical ionisation energy without its spin–orbit shift. Its peak is 11% above that on Hartree–Fock's levels, and its rate at kT = 3 eV is 8% above theirs."}, "in_ωB97M-V": {"dipole_moment_D": 0.46, "mean_polarisability_Å³": 22.7}, "atoms_in_ωB97X-D3(BJ)_Å": "In 0.000 0.000 0.000; C -1.596 -2.238 1.423; C -1.257 -0.756 1.599; C -2.526 0.108 1.654; H -0.695 -2.874 1.437; H -2.107 -2.425 0.463; H -2.269 -2.603 2.223; H -0.713 -0.623 2.551; H -3.100 0.051 0.712; H -3.210 -0.220 2.460; H -2.297 1.173 1.834; C -1.499 -0.815 -2.502; C -0.080 -0.975 -1.936; C 0.977 -0.447 -2.909; H -2.264 -1.239 -1.831; H -1.757 0.248 -2.663; H -1.607 -1.316 -3.483; H 0.098 -2.052 -1.767; H 0.862 0.637 -3.083; H 2.002 -0.605 -2.533; H 0.909 -0.941 -3.897; C 1.233 2.222 1.753; C 1.090 1.855 0.273; C 0.377 2.964 -0.514; H 1.790 1.456 2.318; H 1.764 3.183 1.889; H 0.248 2.326 2.240; H 2.096 1.721 -0.161; H -0.654 3.126 -0.151; H 0.313 2.735 -1.591; H 0.901 3.934 -0.417", "run_times": ["ωB97X-D3(BJ) relaxations of a neutral species, with its vibrations, and its single points in four functionals and with spin–orbit coupling, and its ions at that structure, its Hartree–Fock orbitals and its dipole in small fields, in PySCF (31 atoms): 1,638 s on 16 vCPUs (AMD EPYC).", "ωB97X-D3(BJ) single points of a neutral and its cation, with the neutral's Hartree–Fock orbitals and G0W0 levels, in PySCF (31 atoms): 227 s on 16 vCPUs (AMD EPYC)."]}